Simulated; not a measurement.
{"formula": "Tl2HfTe3O12", "space_group": "R-3m", "property": "Bader charges", "method": {"name": "r²SCAN, with Bader's analysis of the density", "program": "our DFT code", "known_error": "In our tests on over 100 crystals, our DFT code's and VASP's mean charges of an element differed by 0.01 e in the median, and by about 0.3 e at most, in perchlorates, where our DFT code's match a calculation with all the electrons."}, "notes": ["A Bader charge is not an oxidation state: in a salt it's usually smaller, and in an alloy it also counts how the atoms share the space.", "Our own script averages the atoms' charges, and gives any maximum of the density on a bond between two like atoms of a non-metal or metalloid to those atoms.", "The values leave out spin–orbit coupling.", "The remaining notes are on the crystal's structure and ground state.", "The gap in r²SCAN is typically 20 to 30% too narrow, by our tests."], "structure": {"cell": {"a": 7.218, "c": 18.055}, "sites": [["Tl", "6c", 0, 0, 0.3657], ["Hf", "3a", 0, 0, 0], ["Te", "9d", 0.5, 0, 0.5], ["O", "18h", 0.131, 0.869, 0.1884], ["O", "18h", 0.1347, 0.8653, 0.9347]], "relaxed_in": "r²SCAN", "starting_structure": "a calculated one from the Alexandria database"}, "values": {"mean_charges_e": {"Tl": 0.88, "Hf": 2.77, "Te": 3.53, "O": -1.26}, "mean_basin_volumes_Å3": {"Tl": 32.3, "Hf": 9.8, "Te": 8.3, "O": 14.3}}, "ground_state": {"method": "r²SCAN", "program": "our DFT code", "energy_above_hull_meV_per_atom": 0, "magnetic_order": "none"}, "run_times": {"this_property": ["Our DFT code, r²SCAN single point with Bader charges (18 atoms, 5×5×5 k-mesh): 37 s on 4 vCPUs (Intel Xeon)."]}}